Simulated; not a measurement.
{"formula": "ZnV2O6", "space_group": "C2/m", "property": "core-level shift in X-ray photoemission", "of": {"line": "O 1s", "reference": "IrO₂, in space group 136"}, "method": {"name": "r²SCAN without spin–orbit coupling, with a core electron taken out of one atom in a supercell of 54 atoms, and the valence electrons relaxed (ΔSCF). Our own script subtracts the reference crystal's result", "program": "VASP 6.6.1, with our DFT code and pydefect 0.10.1 for a charged supercell's images", "known_error": "In our tests on 16 lines of oxides with a gap, 11 shifts were 0.4 to 1.5 eV above the measured ones, by 1.1 on average, and the others, which were Ti's and those of the narrow-gap Bi₂O₂Se, were up to 0.8 below them."}, "notes": ["The hole leaves the supercell charged. The screening part includes a correction of +0.46 eV for its periodic images, with the electrons' permittivity of 4.7 to 5.9 that our DFT code gives in r²SCAN.", "Counted from the valence band's top, as the known error's measurements of such crystals are too, a shift tells as much of that top as of the atom's charge. Counted from the Fermi level, as most spectra are, the line would lie higher by up to that top's real distance from the conduction band. The top is r²SCAN's, whose error differs between kinds of state, so a small shift between two crystals with unlike tops may be the functional's.", "The sites of O are numbered as the structure lists them, and a value without a site is the mean over its atoms.", "A positive shift is a higher binding energy than the reference's. The initial-state part is from the level's depth in the ground state, and the screening part is positive where the hole is screened less well than in the reference. Satellites, vibrations and surfaces are left out.", "The level's depth is from the crystal's own cell, and the screening part from two runs of the supercell with the same settings, with the hole and without. There the hole's atom is a species of its own, and the others may have softer PAW files.", "The reference was calculated at its measured structure.", "The remaining notes are on the crystal's structure and ground state.", "A measured crystal that otherwise matches it is reported with a distortion to a lower symmetry, which the calculated one lacks.", "In our tests on thirteen oxides of pentavalent V, the gap in r²SCAN was from 13% narrower than the measured one to 30% wider, and more often wider."], "structure": {"cell": {"a": 9.265, "b": 3.478, "c": 6.633, "beta": 110.35}, "sites": [["Zn", "2a", 0, 0, 0], ["V", "4i", 0.1958, 0, 0.6607], ["O", "4i", 0.0379, 0, 0.7276], ["O", "4i", 0.3059, 0, 0.4325], ["O", "4i", 0.3458, 0, 0.8888]], "relaxed_in": "r²SCAN", "starting_structure": "a measured one from the Crystallography Open Database"}, "values": {"binding_energy_from_the_valence_band_top_eV": 528.12, "binding_energy_shift_eV": -1.88, "initial_state_part_eV": -2.84, "screening_part_eV": 0.96, "binding_energy_from_the_valence_band_top_by_site_eV": {"O1": 528.02, "O2": 528.06, "O3": 528.27}, "binding_energy_shift_by_site_eV": {"O1": -1.98, "O2": -1.94, "O3": -1.73}, "initial_state_part_by_site_eV": {"O1": -2.91, "O2": -2.96, "O3": -2.66}, "screening_part_by_site_eV": {"O1": 0.92, "O2": 1.02, "O3": 0.93}, "counted_from": "the valence band's top", "reference_counted_from": "the Fermi level"}, "ground_state": {"method": "r²SCAN", "program": "our DFT code", "energy_above_hull_meV_per_atom": 4, "magnetic_order": "none"}, "notes_on_the_results": {"notes": ["The remaining notes are on the crystal's structure and ground state.", "The crystal's relaxation began in space group C2 with 9 atoms in the primitive cell, and ended within 0.03 Å of the higher symmetry of space group C2/m."]}, "run_times": {"this_property": ["Our DFT code, r²SCAN DFPT permittivity and Born charges with their ground state (9 atoms, 200 k-points, 800-point k-mesh for the field's response in a reduced basis): 94 s on 16 vCPUs (AMD EPYC).", "pydefect, image-charge correction: 1 s on 4 vCPUs (Intel Xeon).", "Its runs, timed or not, include those on its reference."]}}